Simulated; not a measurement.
{"formula": "AlTe", "space_group": "P-3m1", "property": "spin–orbit splittings at the band edges", "method": {"name": "r²SCAN with spin–orbit coupling", "program": "dft", "known_error": "In our tests on 11 semiconductors with no atom heavier than tellurium, r²SCAN's split-off energies were typically 5% under the measured ones (in Carrier and Wei, arXiv:cond-mat/0403409), while its gaps are usually too narrow, and its spin splittings have had only one test against measurement (Sakano et al., arXiv:1205.3005)."}, "notes": ["The bands, and so the gap, were made self-consistent with spin–orbit coupling, with no atom moved.", "The crystal has an inversion, which with time reversal keeps every level twofold, so no band's spins are split.", "The remaining notes are on the crystal's structure and ground state.", "Without spin–orbit coupling, a narrow gap in r²SCAN+rVV10 of a compound of Sb, Te, Hg or Tl can be too wide as well as too narrow."], "values": {"r²SCAN_gap_without_the_coupling_eV": 1.19, "r²SCAN_gap_with_the_coupling_eV": 1.12, "valence_top_at": "A", "conduction_bottom_at": "L", "valence_spin_splitting_meV": 0, "valence_spin_splitting_coefficient_α_eV_Å": 0, "conduction_spin_splitting_meV": 0, "conduction_spin_splitting_coefficient_α_eV_Å": 0}, "structure": {"cell": {"a": 4.101, "c": 8.633}, "sites": [["Al", "2c", 0, 0, 0.1476], ["Te", "2d", "1/3", "2/3", 0.2928]], "relaxed_in": "r²SCAN+rVV10", "starting_structure": "a calculated one from the Alexandria database"}, "ground_state": {"method": "r²SCAN+rVV10", "program": "dft", "energy_above_hull_meV_per_atom": 6, "magnetic_order": "none"}, "notes_on_the_results": {"notes": ["Without the coupling, neither edge is a threefold level that lies clear of the other bands, so no split-off energy is given.", "The remaining notes are on the crystal's structure and ground state.", "The crystal's relaxation began in space group C2/m with 4 atoms in the primitive cell, and ended within 0.03 Å of the higher symmetry of space group P-3m1."]}, "run_times": {"this_property": ["r²SCAN single point, 2 runs (4 atoms): 5 s (72 k-points) and 8 s (324 k-points) on 4 vCPUs (AMD EPYC).", "r²SCAN single point with band energies, 2 runs (4 atoms, 72 k-points): 6 s (bands at 37 k-points) and 7 s (bands at 132 k-points) on 4 vCPUs (AMD EPYC).", "r²SCAN+SOC single point with band energies (4 atoms, 72 k-points, with a search for the band edges over many further k-points): 6 s on 16 vCPUs (AMD EPYC).", "Together these used 3.3 vCPU-minutes."]}}